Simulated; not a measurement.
{"formula": "RbTl3Ce2S6", "space_group": "C2/m", "property": "relaxed structure and formation energy", "method": {"name": "r²SCAN+rVV10", "program": "our DFT code", "known_error": "On compounds with a large volume per atom in our tests, it missed measured formation enthalpies by 0.06 eV per atom and volumes by 1.7% on average. Its competing phases and elements may have used any of our builds. Put on one zero, their energies agreed within 0.13 meV per atom in nine of ten, but about one magnetic run in fifty ended in another state."}, "notes": ["A learned potential took the relaxation's first steps, and DFT finished it. No distortion of lower symmetry was looked for, except any that an order of spins or orbitals brings, so the crystal may be unstable against one.", "The values with spin–orbit coupling rest on a further run, with no atom moved. All the others leave it out. In our tests on six compounds, our DFT code and VASP differed by 0.01 eV per atom on average in the coupling's effect on the formation energy.", "The hull is built from a list of measured and predicted phases of these elements, in the same method. Most of those were relaxed by a learned potential and then loosely by DFT, which in a few left the potential's cell as it was.", "Without spin–orbit coupling, which lowers free atoms of Tl, Pb, Bi and Po, the cohesive energy is too high.", "A label such as Tl1 counts that element's sites, in the structure's order.", "The formation energy is relative to bcc Rb, hcp Tl, fcc Ce and orthorhombic S₈.", "Our list of phases has no other structure of this formula, so none was compared.", "r²SCAN leaves the 4f electron of trivalent Ce at the Fermi level, which can make an insulator a metal. A partly filled 4f shell has several states in r²SCAN, and a calculation can end in one that is up to 0.1 eV per atom above the lowest.", "With spin–orbit coupling a gap in r²SCAN+rVV10 is usually too narrow, so it needn't be nearer the real one than the gap without."], "caution": "Some of these results are doubtful; see the notes after them.", "structure": {"cell": {"a": 19.111, "b": 4.176, "c": 8.757, "beta": 102.35}, "sites": [["Rb", "2a", 0, 0, 0], ["Tl", "2c", 0, 0, 0.5], ["Tl", "4i", 0.3422, 0, 0.172], ["Ce", "4i", 0.3269, 0, 0.6675], ["S", "4i", 0.1781, 0, 0.5543], ["S", "4i", 0.1845, 0, 0.1318], ["S", "4i", 0.4622, 0, 0.7195]], "relaxed_in": "r²SCAN+rVV10", "before_relaxation": {"source": "a calculated one from the Alexandria database", "space_group": "C2/m", "cell": {"a": 19.647, "b": 4.218, "c": 8.893, "beta": 102.87}, "sites": [["Rb", "2a", 0, 0, 0], ["Tl", "2c", 0, 0, 0.5], ["Tl", "4i", 0.3355, 0, 0.1726], ["Ce", "4i", 0.3272, 0, 0.6641], ["S", "4i", 0.181, 0, 0.5549], ["S", "4i", 0.1825, 0, 0.1375], ["S", "4i", 0.4599, 0, 0.7166]]}}, "values": {"formation_energy_eV_per_atom": -1.358, "energy_above_hull_meV_per_atom": 65, "cohesive_energy_eV_per_atom": 4.28, "band_gap_eV": 0.49, "gap_is_direct": false, "least_direct_gap_eV": 0.54, "density_g_per_cm3": 5.7, "volume_Å3_per_atom": 28.45, "magnetic_order": "none", "formation_energy_with_spin_orbit_eV_per_atom": -1.323, "band_gap_with_spin_orbit_eV": 0.35, "least_direct_gap_with_spin_orbit_eV": 0.46, "dimensions_of_bonding": 3, "is_polar": false, "nearest_neighbours_Å": {"Ce–S": 2.53, "Tl–S": 2.96, "Rb–S": 3.19}, "neighbours": {"Rb": "6 S (4 at 3.19 and 2 at 3.47 Å)", "Tl1": "6 S (4 at 3.03 and 2 at 3.33 Å)", "Tl2": "5 S (1 at 2.96, 2 at 3.26 and 2 at 3.33 Å) [1 more S at 3.66 Å]", "Ce": "6 S at 2.53 to 2.84 Å [CeS₆ octahedron, uneven bonds, angles 83 to 98°]", "S1": "3 Ce (1 at 2.80 and 2 at 2.84 Å) and 3 Tl (2 at 3.26 and 1 at 3.33 Å)", "S2": "2 Ce at 2.77 Å, 3 Tl (1 at 2.96 and 2 at 3.33 Å) and 1 Rb at 3.47 Å", "S3": "1 Ce at 2.53 Å, 2 Tl at 3.03 Å and 2 Rb at 3.19 Å"}, "lowest_mixture_of_other_formulas": [{"formula": "Tl4CeS4", "space_group": "C2/m", "share_of_atoms": 0.562, "formation_energy_eV_per_atom": -1.008, "structure_is_from": "Alexandria"}, {"formula": "RbCeS2", "space_group": "R-3m", "share_of_atoms": 0.25, "formation_energy_eV_per_atom": -2.128, "structure_is_from": "the Materials Project"}, {"formula": "RbCe2S6", "space_group": "Immm", "share_of_atoms": 0.188, "formation_energy_eV_per_atom": -1.725, "structure_is_by_analogy": true}], "energy_above_that_mixture_meV_per_atom": 65}, "notes_on_the_results": {"notes": ["With a gap as narrow as this crystal's, r²SCAN+rVV10 can put the wrong valley lowest, as it does in Ge.", "Through its 6 S, Tl1 shares edges with 2 Tl and 4 Ce, and corners with 4 Tl (Tl–S–Tl 80°) and 2 Ce. Through its 5 S, Tl2 shares edges with 4 Tl and 4 Ce, and corners with 2 Tl (Tl–S–Tl 80°) and 4 Ce. Through its 6 S, Ce shares edges with 6 Tl and 4 Ce, and corners with 5 Tl. That count leaves out Rb.", "No moments survive from a start with parallel spins.", "The band gap is indirect, from the zone-boundary point k = (0, 0, 0.5) to a point near k = (0, 0.44, 0). The least direct gap lies at the zone-boundary point k = (0, 0, 0.5). Here k is in the reciprocal axes of the conventional cell.", "Spin–orbit coupling changes the gap by at most a third, and on average narrows the direct gaps by under a third of the least one, so the bands are taken not to be inverted by it.", "In r²SCAN+rVV10, a gap as narrow as this crystal's is often half the real one, or less.", "Its Ce comes out tetravalent, with no moment, which is doubtful in a compound without N, O, F or Cl: in our tests Ce was trivalent in all 30 such compounds that had a gap and a measured structure, though most of their formulas ask for that. So the real crystal, if it exists, may have moments on Ce, and then a narrower gap or none, whatever the method's usual error."]}, "run_times": {"relaxation_and_ground_state": ["The learned potential PET-MAD, first guess at the structure, which DFT may not use (12 atoms): 18 s on 4 vCPUs (AMD EPYC).", "Our DFT code, r²SCAN+rVV10 single point, 2 runs (12 atoms, 36 k-points): 15 s and 30 s (spin-polarised) on 4 vCPUs (Intel Xeon).", "Our DFT code, r²SCAN+rVV10 single point (12 atoms, 160 k-points): 19 s on 16 vCPUs (Intel Xeon).", "Our DFT code, r²SCAN+rVV10 relaxation, 2 runs (12 atoms): 19 s (135 k-points, 2 steps) and 30 s (60 k-points, 8 steps) on 16 vCPUs (Intel Xeon).", "Our DFT code, r²SCAN+rVV10 single point with band energies, 3 runs (12 atoms, 80 k-points): from 9 s (bands at 11 k-points) to 26 s (bands at 148 k-points) on 16 vCPUs (Intel Xeon), summing to 46 s.", "Our DFT code, r²SCAN+rVV10+SOC single point with band energies, 2 runs (12 atoms, 36 k-points): 15 s (bands at 12 k-points) and 20 s (with a search for the band edges over many further k-points) on 16 vCPUs (Intel Xeon).", "Together these used 44 vCPU-minutes."]}}